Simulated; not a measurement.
{"formula": "MgMnIn4Se8", "space_group": "R3m", "property": "lattice thermal conductivity", "of": {"temperature_K": 300}, "method": {"name": "the phonons' Boltzmann equation with three-phonon, four-phonon and isotope scattering but none by electrons or spins, and wave-like tunnelling between branches, on forces from r²SCAN+rVV10", "program": "The DFT code, phono3py 4.13 and FourPhonon 1.3, with our own scripts for the force constants", "known_error": "In our test of r²SCAN near 300 K on 44 crystals that are bonded in three dimensions, it lay typically 13% above single crystals' measured values and 50% above polycrystals', and one in ten was off by a factor of 2. None of those was a metal or a magnet, or held hydrogen."}, "notes": ["The crystal is taken as perfectly ordered, and any mixing of its elements on one kind of site, as in a solid solution, would usually lower the conductivity, and greatly if their masses differ widely.", "The conductivity is a mean over directions, for the perfect lattice as it is at 0 K, whether or not that survives to this temperature.", "The force constants were fitted to the forces in 50 randomly displaced supercells, without the long-range forces of Born charges, which need a gap.", "The strongest bonds set the cubic forces' share, which says little of a loosely held atom.", "The carriers' medians are weighted by the heat that each mode carries, and that of the free path needn't be the product of the other two. These medians follow whichever modes still carry the heat, so more scattering can raise them.", "Branches are counted from the lowest at each wavevector.", "The phonons' mesh has 729 wavevectors, and a listed mode's share of the heat is that of all its equivalent wavevectors together. The modes nearest Γ also stand for the longer waves that the mesh misses, so their shares, and those of the lowest frequencies, depend on the mesh.", "Tunnelling between branches is in the conductivity, and is left out of the shares of the heat and of the medians.", "An element's sites are numbered in the order in which the structure lists them.", "The heat capacity and the diffusivity too are the vibrations' alone.", "The supercells' electrons are smeared by 0.2 eV, which weakens any anomaly that comes from the Fermi surface.", "Wavevectors q are in the reciprocal axes of the conventional cell.", "The remaining notes are on the crystal's structure and ground state.", "r²SCAN+rVV10 can give a metal moments that are too large, or that the real one lacks, and can choose the wrong order."], "caution": "Some of these results are doubtful; see the notes after them.", "values": {"conductivity_W_per_m_K": 2.9, "conductivity_by_axis_W_per_m_K": {"a": 2.9, "b": 2.9, "c": 3.0}, "isotopically_pure_conductivity_W_per_m_K": 2.9, "conductivity_in_100_nm_grains_W_per_m_K": 1.5, "conductivity_by_axis_within_one_100_nm_grain_W_per_m_K": {"a": 1.5, "b": 1.5, "c": 1.5}, "frequency_below_which_heat_is_carried_in_100_nm_grains_cm-1": {"50%": 35, "90%": 95}, "percent_of_heat_by_the_lowest_three_branches_in_100_nm_grains": 64, "lattice_thermal_diffusivity_mm2_per_s": 1.9, "isochoric_heat_capacity_MJ_per_m3_K": 1.55, "heat_carriers": {"median_free_path_nm": 100, "median_speed_km_per_s": 2.2, "median_lifetime_ps": 40, "percent_of_heat_capacity_that_carries_half_the_heat": 0.29}, "frequency_below_which_heat_is_carried_cm-1": {"50%": 24, "90%": 70}, "percent_of_heat_by_frequency_cm-1": {"0 to 10": 5, "10 to 20": 21, "20 to 30": 36, "30 to 40": 16, "40 to 50": 7, "50 to 60": 4, "60 to 70": 2, "70 to 80": 2, "80 to 90": 2, "90 to 100": 1, "over 100": 5}, "percent_of_heat_by_branch": {"1": 21, "2": 36, "3": 23, "4": 1, "5": 2, "6": 6, "7 to 42": 11}, "modes_that_carry_the_most_heat": [{"branch": 3, "at": "q = (1/9, 0, 0)", "equivalent_wavevectors": 6, "frequency_cm-1": 23, "speed_km_per_s": 4.4, "lifetime_ps": 89, "percent_of_heat": 10.3}, {"branch": 2, "at": "q = (1/9, 0, 0)", "equivalent_wavevectors": 6, "frequency_cm-1": 11, "speed_km_per_s": 2.3, "lifetime_ps": 200, "percent_of_heat": 6.3}, {"branch": 3, "at": "q = (0, 0, 1/3)", "equivalent_wavevectors": 2, "frequency_cm-1": 24, "speed_km_per_s": 4.2, "lifetime_ps": 110, "percent_of_heat": 4.7}, {"branch": 2, "at": "q = (1/9, 0, 1/3)", "equivalent_wavevectors": 6, "frequency_cm-1": 18, "speed_km_per_s": 2.4, "lifetime_ps": 130, "percent_of_heat": 4.5}, {"branch": 3, "at": "q = (1/9, 0, 1/3)", "equivalent_wavevectors": 6, "frequency_cm-1": 33, "speed_km_per_s": 4.0, "lifetime_ps": 40, "percent_of_heat": 3.6}, {"branch": 2, "at": "q = (0, 1/9, 1/3)", "equivalent_wavevectors": 6, "frequency_cm-1": 18, "speed_km_per_s": 2.2, "lifetime_ps": 130, "percent_of_heat": 3.6}, {"branch": 1, "at": "q = (0, 1/9, 1/3)", "equivalent_wavevectors": 6, "frequency_cm-1": 17, "speed_km_per_s": 2.5, "lifetime_ps": 99, "percent_of_heat": 3.4}, {"branch": 1, "at": "q = (1/9, 0, 0)", "equivalent_wavevectors": 6, "frequency_cm-1": 9, "speed_km_per_s": 1.8, "lifetime_ps": 140, "percent_of_heat": 2.8}], "heat_capacity_weighted_anharmonic_linewidth_percent_of_frequency": 3.0, "cubic_forces_at_classical_thermal_displacements_percent_of_harmonic": 21, "four_phonon_percent_of_heat_carrying_phonons_scattering": 9, "tunnelling_percent_of_conductivity": 8}, "structure": {"cell": {"a": 7.992, "c": 19.365}, "sites": [["Mg", "3a", 0, 0, 0], ["Mn", "3a", 0, 0, 0.3754], ["In", "3a", 0, 0, 0.7613], ["In", "9b", 0.1622, 0.8378, 0.2149], ["Se", "3a", 0, 0, 0.1343], ["Se", "3a", 0, 0, 0.6241], ["Se", "9b", 0.1516, 0.8484, 0.4642], ["Se", "9b", 0.1771, 0.8229, 0.9624]], "relaxed_in": "r²SCAN+rVV10", "starting_structure": "a calculated one from the Alexandria database"}, "ground_state": {"method": "r²SCAN+rVV10", "program": "dft", "energy_above_hull_meV_per_atom": 15, "magnetic_order": "antiferromagnetic"}, "notes_on_the_results": {"notes": ["The forces are those of the antiferromagnetic state that was calculated, at 0 K. Its spins then have less symmetry than the crystal, so the fit averages the force constants over their domains, and misses the harmonic forces by 1.3%. Heat that the spins carry is left out, and so is their scattering of phonons. That scattering would lower the lattice's part, above all where the spins are disordered.", "In r²SCAN+rVV10 the crystal has no gap, or one of under 0.1 eV. Heat that electrons carry, which is most of a good metal's, is left out, and so is their scattering of phonons. In our test, InAs, InSb and black phosphorus, whose calculated gaps are under 0.1 eV, came within 13% of their measured conductivities. Cu, TiC and θ-TaN came within 15% of the lattice's part in published calculations that have that scattering, but W was 4 times as high. Al was about 2 to 3.5 times as high as published even without it. TiN, HfN, TaC and NbC, which were checked for their high values, were 4 to 9 times as high as published lattice parts.", "The conductivity would be 10% higher without four-phonon scattering, and unchanged in the relaxation-time approximation.", "Our own correction for the longest sound waves, which phono3py's mesh samples poorly, gives 17% of the conductivity.", "The grains' walls are taken to scatter every phonon. The conductivity in grains includes 0.21 W/(m K) of tunnelling, which was calculated again with the walls' scattering added to the modes' widths. The values by axis within one grain include tunnelling.", "Tunnelling isn't calculated again for the mean values without four-phonon scattering and with one isotope of each element, but is held at 0.22 W/(m K).", "By the fitted force constants, the lowest optical mode at Γ is 41 cm⁻¹, moving the atoms mostly perpendicular to c, with 70% of its kinetic energy on In (70% on In2) and 30% on Se (22% on Se4); and the lowest mode of the waves that double the cell, at q = (0, 0, 3/2), is 32 cm⁻¹, moving the atoms mostly perpendicular to c, with 52% of its kinetic energy on In (47% on In2) and 46% on Se (14% on Se4 and 13% on Se3). Under 40 cm⁻¹ the fit can be off by tens of cm⁻¹, and can hide a weak instability. A mode can be low because its atoms are heavy, so these shares needn't show which atom is held most loosely.", "A separate calculation of its harmonic spectrum, by frozen waves, found no imaginary mode at its own wavevectors.", "The remaining notes are on the crystal's structure and ground state.", "The ground state's bands, in r²SCAN+rVV10, touch or overlap only slightly, and that functional can close a real gap."]}, "run_times": {"this_property": ["Drawing of randomly displaced supercells: 2 s on 4 vCPUs (Intel Xeon).", "r²SCAN+rVV10 single point, 54 runs (spin-polarised): from 1.7 min (84 atoms, 12 k-points) to 8.5 min (140 atoms, 20 k-points) on 16 vCPUs (AMD EPYC), summing to 3.2 h.", "phono3py and FourPhonon, phonon Boltzmann transport with three-phonon scattering and randomly sampled four-phonon processes, after a fit of force constants to given forces (14 atoms, 729 three-phonon q-points): 7.8 min on 16 vCPUs (AMD EPYC).", "Together these used 53 vCPU-hours."]}}